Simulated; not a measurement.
{"step": "SiH2OC(CH3)(CHC(CH3)(O))* → acac* + SiH2*", "abbreviations": {"acac": "acetylacetonate, C5H7O2"}, "face": "Mo(111)", "about": "Part of a network of reactions for the thermal atomic layer deposition of Mo on itself. The slab was cut from the crystal at rev-vdW-DF2's lattice (a = 3.149 Å), and is 9.7 Å thick, with its lowest 50% of atoms held. In rev-vdW-DF2 its surface energy is 8% above that of the lowest face that was tried, (110). In rev-vdW-DF2's tests of this slab with Cl, CO and an adatom, a finer k-mesh than the energies' moved an energy of adsorption by up to 0.03 eV (1.5%), a wider cell (where the site was the same) by 0.010 eV (0.6%), and more held layers by 0.06 eV (3.7%), where the percentages are of those energies' mean size.", "method": "Plane-wave PAW DFT in our DFT code. rev-vdW-DF2 made the structures and vibrations, from starts that learned potentials proposed, and r²SCAN+rVV10, optB88-vdW and RPBE are single points on those structures. optB88-vdW is close kin to rev-vdW-DF2, so their agreement shows little, and RPBE has no dispersion, so it binds large fragments too weakly. A star marks what is adsorbed. Each fragment is alone in its cell on a clean face, where a film that grows is crowded and rough. Energies are electronic, with no zero-point energy unless they say so. The slab is Mo84, with its lowest 42 atoms held, in a cell of 1.20 nm² by 27.5 Å, with a dipole correction. Its k-mesh is 2×2 shifted for structures and 3×3 shifted for energies, which are extrapolated from a Gaussian smearing of 0.2 eV. Each energy had a search for lower electronic states. rev-vdW-DF2's also tested for a magnet, and the other methods have spin only where it found one. Wavenumbers are with the slab held still, so by the reduced mass the stretch of a bond to one of its atoms is too low, by up to about half where that atom is much the lighter. Reactants and products are each at their lowest found, and apart, from runs that aren't among those timed here. Atoms count as bonded within 1.22 times the sum of their covalent radii plus 0.1 Å, and hollows of different stacking aren't told apart.", "search": "The learned potential PET-MAD began 18 scans and 40 guesses with the bonds half made, and refined the lowest, which it also tried at 24 other places. Another learned potential climbed from 32 copies of the lowest tops. DFT tried 3 of the lowest paths, and a lower one may exist. Moves between sites and conformers are taken to be faster than the step. One calculator jumped between all these structures, which is the likely cause of any warning on its trajectory's energy.", "known_errors": ["Against 15 barriers of small molecules on Ru, Rh, Ir and NiAl, derived from measurements (three are those of functionals that match molecular beams, one of them RPBE), the mean absolute error was 0.41 eV (46% of the mean size) in rev-vdW-DF2, 0.50 (55%) in r²SCAN+rVV10, 0.35 (39%) in optB88-vdW and 0.16 (18%) in RPBE. On average rev-vdW-DF2 put the 7 from the gas 0.56 eV (77%) too low, the 5 splittings on the surface 0.29 eV (31%) too low and the 3 recombinations 0.28 eV (22%) too high. In rev-vdW-DF2, 29 differences between them of over 0.2 eV (0.87 on average) were 58% off, and 86% had the right sign. So rev-vdW-DF2 missed our pass mark (0.2 eV and 25%, with differences under 50% off and 85% right in sign). RPBE met it. Trends between faces are barely tested. No measured case had a halogen, a precursor or a large ligand, or was on Mo or a silicide.", "A random 162 steps were searched again on PET-MAD alone, about three times as hard and from another seed. In rev-vdW-DF2 its top was over 0.1 eV lower (about 14% of a typical barrier) in 24, and that much higher in 11. Only 10 of the lower ones were converged saddles that lead to the products, and those were at most 0.5 eV lower.", "As a test of the program alone, VASP made r²SCAN+rVV10 single points on the same structures for 1099 steps of smaller fragments without spin. Its barriers differed from our DFT code's by a mean 0.004 eV (0.6% of their mean size), and by at most 0.03."], "outcome": "The top is a saddle that was converged on DFT's forces, with a negative curvature along its mode. DFT relaxations from its two sides gave the structures before and after it. Those could stop at 0.05 eV/Å, so either may be a shelf and no true minimum.", "top_above_the_reactants_eV": {"rev-vdW-DF2": 0.46, "r²SCAN+rVV10": 0.45, "optB88-vdW": 0.44, "RPBE": 0.29, "range": "0.17 eV, 41% of their mean size (0.02 eV without RPBE)"}, "reaction_energy_eV": {"rev-vdW-DF2": -0.43, "r²SCAN+rVV10": -0.49, "optB88-vdW": -0.41, "RPBE": -0.46, "range": "0.08 eV, 18% of their mean size (0.08 eV without RPBE)", "signs": "agree"}, "rates": {"about": "By transition-state theory, at kT/h over the highest in free energy of the top and the two sides, with no tunnelling, diffusion or count of equivalent paths. Where two fragments meet, a constant is per site, and is to be multiplied by both coverages. The adsorbate's atoms vibrate harmonically on a rigid slab, with imaginary modes and those under 50 cm⁻¹ raised to that, which understates the entropy of what is loosely bound.", "°C": [200, 300, 400], "forward": {"rev-vdW-DF2_zero_point_change_to_the_top_eV": -0.03, "rev-vdW-DF2_prefactor_over_the_top_at_300_°C_per_s": "7.2e+12", "log10_rate_constant_per_s": {"rev-vdW-DF2": [8.3, 9.2, 9.7], "r²SCAN+rVV10": [8.4, 9.2, 9.8], "optB88-vdW": [8.5, 9.3, 9.9], "RPBE": [10.1, 10.7, 11.0], "range": [1.8, 1.5, 1.3], "range_without_RPBE": [0.2, 0.1, 0.2]}}, "backward": {"rev-vdW-DF2_zero_point_change_to_the_top_eV": 0.02, "rev-vdW-DF2_prefactor_over_the_top_at_300_°C_per_s": "3.1e+12", "log10_rate_constant_per_s": {"rev-vdW-DF2": [2.8, 4.5, 5.7], "r²SCAN+rVV10": [2.2, 4.0, 5.3], "optB88-vdW": [3.2, 4.8, 5.9], "RPBE": [4.3, 5.8, 6.8], "range": [2.1, 1.8, 1.5], "range_without_RPBE": [1.0, 0.8, 0.6]}}}, "in_rev-vdW-DF2": {"apart": {"SiH2OC(CH3)(CHC(CH3)(O))*": "C to 1 Mo (×3); O to 2 Mo; O to 1 Mo; Si to 7 Mo; H to 1 Mo (×2)", "acac*": "C to 2 Mo (×2); O to 2 Mo (×2); C to 1 Mo", "SiH2*": "Si to 7 Mo; H to 1 Mo (×2)"}, "along_the_path": {"before": {"eV_against_the_top_on_the_structures_mesh": -0.29, "parting_O14–Si15_Å": 1.87, "bonded": "C to 2 Mo; O to 2 Mo; C to 1 Mo (×2); O to 1 Mo; Si to 7 Mo; H to 1 Mo (×2)"}, "top": {"eV_against_the_top_on_the_structures_mesh": 0.0, "parting_O14–Si15_Å": 2.88, "bonded": "C to 2 Mo; O to 2 Mo; C to 1 Mo (×2); O to 1 Mo; Si to 7 Mo; H to 1 Mo (×2)"}, "after": {"eV_against_the_top_on_the_structures_mesh": -0.08, "parting_O14–Si15_Å": 3.2, "bonded": "C to 2 Mo; O to 2 Mo; C to 1 Mo (×2); O to 1 Mo; Si to 7 Mo; H to 1 Mo (×2)"}}, "at_the_top": {"bonds_to_the_slab_Å": {"C5–Mo(s)": [2.39, 2.49], "O6–Mo(s)": [2.1, 2.13], "C7–Mo(s)": [2.33], "C9–Mo(s)": [2.39], "O14–Mo(s)": [2.2], "Si15–Mo(s)": [2.43, 2.59, 2.65, 2.68, 2.9, 2.93, 3.06], "H16–Mo(s)": [1.94], "H17–Mo(s)": [2.01]}, "own_bonds_Å": {"C1–C5": 1.52, "C5–O6": 1.39, "C5–C7": 1.46, "C7–C9": 1.41, "C9–C10": 1.5, "C9–O14": 1.32, "Si15–H16": 1.65, "Si15–H17": 1.62}, "bader_charge_e": -1.82, "bader_charges_e": {"C1": 0.03, "C5": 0.3, "O6": -1.12, "C7": -0.16, "C9": 0.59, "C10": 0.02, "O14": -1.09, "Si15": 0.67}, "work_function_eV": {"clean": 4.27, "with_it": 3.94}, "d_band_centre_of_the_bonded_atoms_when_clean_eV": -0.17, "largest_move_of_a_slab_atom_Å": 0.35, "wavenumbers_cm-1": "26i 99 122 128 150 176 198 227 236 262 273 289 321 343 382 407 441 482 496 518 562 598 771 819 857 906 941 968 996 1000 1094 1140 1180 1214 1310 1327 1349 1365 1378 1412 1420 1432 1461 1484 2774 2926 2938 3000 3039 3061 3062", "structure_Å": "C1 0.00 0.00 2.52; H2 -0.05 1.09 2.50; H3 0.05 -0.35 3.57; H4 -0.95 -0.43 2.13; C5 1.18 -0.54 1.72; O6 0.93 -1.84 1.30; C7 2.53 -0.30 2.22; H8 3.21 -1.15 2.33; C9 2.87 0.98 2.70; C10 4.01 1.21 3.65; H11 4.82 0.49 3.49; H12 3.63 1.09 4.67; H13 4.41 2.23 3.55; O14 2.08 1.97 2.32; Si15 4.24 3.05 0.76; H16 5.62 2.86 1.66; H17 3.67 4.26 1.66; Mo(s) 0.79 -0.89 -0.61; Mo(s) 2.47 1.08 0.35; Mo(s) 1.64 -3.37 0.06; Mo(s) 4.12 2.99 -1.66; Mo(s) 1.58 3.50 -0.69; Mo(s) 5.85 4.96 -0.72; Mo(s) 4.94 0.58 -0.65; Mo(s) 3.30 5.43 0.07; Mo(s) 6.68 2.54 0.07"}}, "run_times": ["a search for a fragment's poses with the learned potential PET-MAD (101 atoms): 1,002 s on 16 vCPUs (AMD EPYC).", "a search for a step's saddles with the learned potential PET-MAD (101 atoms): 2,051 s on 16 vCPUs (AMD EPYC).", "rev-vdW-DF2 search for a saddle and its ends in our DFT code, with the learned potential PET-MAD choosing the steps, 2 runs (101 atoms): 546 to 2,154 s each on 16 vCPUs (Intel Xeon).", "rev-vdW-DF2 relaxation of a slab in our DFT code (84 atoms): 71 s on 16 vCPUs (Intel Xeon).", "rev-vdW-DF2 single point on a slab in our DFT code, with a search for lower electronic states, 3 runs (84 to 101 atoms): 73 to 734 s each on 16 vCPUs (AMD EPYC, Intel Xeon).", "r²SCAN+rVV10 single point on a slab in our DFT code, with a search for lower electronic states, 2 runs (84 to 101 atoms): 220 to 252 s each on 16 vCPUs (AMD EPYC).", "optB88-vdW single point on a slab in our DFT code, with a search for lower electronic states, 2 runs (84 to 101 atoms): 70 to 128 s each on 16 vCPUs (AMD EPYC).", "RPBE single point on a slab in our DFT code, with a search for lower electronic states, 2 runs (84 to 101 atoms): 80 to 90 s each on 16 vCPUs (AMD EPYC).", "searches for saddles and their ends with a learned potential, and not DFT (101 atoms): 36 s on one shared H100.", "rev-vdW-DF2 force constants of an adsorbate by finite differences in our DFT code, 3 runs (101 atoms): 1,431 to 1,977 s each on 16 vCPUs (AMD EPYC, Intel Xeon)."]}